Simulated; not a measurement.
{"formula": "Ba2PdPt4As3", "space_group": "P-4m2", "property": "orbital make-up of the electronic states", "method": {"name": "r²SCAN, with Löwdin's projections of the states", "program": "our DFT code", "known_error": "In our tests on 61 crystals, our DFT code and VASP agreed within 0.05 eV on a centre and 1 point on a share nine times in ten, but another choice of orbitals often changes a share by 10 to 60% of itself, and typically moves a centre by 0.1 eV, or by 0.3 for an early metal's d and 0.7 for a metal's p."}, "notes": ["Our DFT code projects the states on free atoms' orbitals, made orthogonal by Löwdin's method, and our own script averages over energy, so counts and shares are approximate.", "A shell's centre is the mean energy of the middle 80% of its filled states, over all its element's atoms, and its marks are the means around their 10% and 90% points. Its count includes its share of the bonds, so a formally empty shell has one too.", "Energies are from the Fermi level, and states are counted down to −12 eV, or −17 for Ba 5p, As 4s and As 4p. A shell may have gaps between its marks, so its centre is a mean and needn't be a level. Weight in a distant band can pull a mark far out, and the centre too.", "Densities of states are of both spins, and are converged to about 5%, except beside narrow peaks and in dips. Those at the Fermi level are averaged over about 0.1 eV, so beside a steep edge they take in its tail.", "The rest of the states lies in shells that aren't named, such as most elements' outer s, or in no orbital, as between the atoms. Most metals' empty p shells aren't projected on, so their neighbours' counts and shares take in part of that weight.", "The empty d shell of Ba is projected on for the shares, and not for the counts.", "The d shell of Ba is wide enough to take in part of the neighbours' states, so its weight at the Fermi level can be too high.", "These states are calculated without spin–orbit coupling, which would split Ba 5p and Pt 5d."], "values": {"filled_shells": {"Ba 5p": {"electrons_per_atom": 6.0, "centre_eV": -13.06, "lower_mark_eV": -13.5, "upper_mark_eV": -11.2}, "Pd 4d": {"electrons_per_atom": 9.4, "centre_eV": -2.37, "lower_mark_eV": -4.3, "upper_mark_eV": -0.6}, "Pt 5d": {"electrons_per_atom": 9.1, "centre_eV": -3.26, "lower_mark_eV": -5.2, "upper_mark_eV": -1.2}, "As 4s": {"electrons_per_atom": 1.7, "centre_eV": -11.56, "lower_mark_eV": -13.4, "upper_mark_eV": -5.3}, "As 4p": {"electrons_per_atom": 3.7, "centre_eV": -4.07, "lower_mark_eV": -6.2, "upper_mark_eV": -0.6}}, "states_at_the_fermi_level_per_eV_per_atom": 0.5, "mean_states_per_eV_per_atom_in_ranges_from_the_fermi_level": {"−1.5 to 0 eV": 0.82, "−0.3 to 0 eV": 0.6, "0 to 0.3 eV": 0.48, "0 to 1.5 eV": 0.37}, "shares_at_the_fermi_level_percent": {"Pt 5d": 36, "As 4p": 27, "Ba 5d": 12, "Pd 4d": 12, "As 4s": 3, "the rest": 10}, "states_at_the_fermi_level_per_eV_per_atom_of_its_element": {"Ba 5d": 0.3, "Pd 4d": 0.59, "Pt 5d": 0.45, "As 4s": 0.045, "As 4p": 0.44}}, "structure": {"cell": {"a": 4.557, "c": 10.076}, "sites": [["Ba", "2g", 0, 0.5, 0.2427], ["Pd", "1a", 0, 0, 0], ["Pt", "1c", 0.5, 0.5, 0.5], ["Pt", "1d", 0, 0, 0.5], ["Pt", "2g", 0, 0.5, 0.8689], ["As", "1b", 0.5, 0.5, 0], ["As", "2g", 0, 0.5, 0.6221]], "relaxed_in": "r²SCAN", "starting_structure": "a calculated one from the Alexandria database"}, "ground_state": {"method": "r²SCAN", "program": "our DFT code", "energy_above_hull_meV_per_atom": 114, "magnetic_order": "none"}, "notes_on_the_results": {"notes": ["Within 1.5 eV of the Fermi level the density of states, per eV and atom and averaged over about 0.1 eV, is highest (1.16) at −1.40 eV. It stays above half of that from −2.23 to −0.12 eV, which reaches beyond those 1.5 eV. Within 1.5 eV of the Fermi level it is lowest (0.25) at +1.40 eV."]}, "run_times": {"this_property": ["Our DFT code, r²SCAN single point with density of states, 2 runs (10 atoms, 256 k-points, 1,575-point k-mesh for the density of states): 70 to 76 s each on 16 vCPUs (Intel Xeon).", "Of these, the runs added for the analysis of the shells (methods run: r²SCAN) used 20 vCPU-minutes.", "Of these, the runs added for the analysis of the Fermi level (methods run: r²SCAN) used 19 vCPU-minutes.", "A calculation may also rest on runs that weren't added for it."]}}